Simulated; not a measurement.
{"formula": "La2Mg4RuIr", "space_group": "Amm2", "property": "plasma frequency and Fermi velocity", "method": {"name": "r²SCAN", "program": "The DFT code and BoltzTraP2 26.3.1", "known_error": "In our tests on 28 metals, its plasma frequencies missed the measured ones by 13% in the median and were mostly too high, most of all in the magnets Fe and FeSn, at 1.7 and 2.6 times the measured."}, "notes": ["BoltzTraP2 interpolated the bands from 505 irreducible k-points. The sums over the Fermi surface are at 300 K, without spin–orbit coupling. The plasma frequency is Drude's, unscreened. All electrons are taken to have one mean free path λ, which isn't calculated. Correlations that make electrons heavier are left out."], "caution": "The crystal's structure or ground state is in some doubt; see the notes after the results.", "structure": {"cell": {"a": 8.131, "b": 4.445, "c": 10.23}, "sites": [["La", "2a", 0, 0, 0], ["La", "2b", 0.5, 0, 0.1014], ["Mg", "4c", 0.1968, 0, 0.7064], ["Mg", "4c", 0.3061, 0, 0.3834], ["Ru", "2a", 0, 0, 0.2348], ["Ir", "2b", 0.5, 0, 0.8302]], "relaxed_in": "r²SCAN", "starting_structure": "a calculated one from the Open Quantum Materials Database"}, "values": {"plasma_frequency_eV": 2.84, "rms_fermi_velocity_1e5_m_per_s": 3.1, "resistivity_times_mean_free_path_1e-16_ohm_m2": 20.9, "lowest_plasma_frequency_eV": 2.22, "highest_plasma_frequency_eV": 3.47, "resistivity_times_mean_free_path_along_best_axis_1e-16_ohm_m2": 13.8, "resistivity_times_mean_free_path_along_worst_axis_1e-16_ohm_m2": 32.1}, "ground_state": {"method": "r²SCAN", "program": "dft", "energy_above_hull_meV_per_atom": 23, "magnetic_order": "none"}, "notes_on_the_results": {"notes": ["The plasma frequency is 3.47 eV along b, 2.69 along a and 2.22 along c, with a root mean square of 2.84. On their own k-mesh, these sums have 0.74 states per eV and atom at the Fermi level.", "The resistivity times λ is 13.8 × 10⁻¹⁶ Ω m² along b, 25.2 along a and 32.1 along c, with a harmonic mean of 20.9.", "The remaining notes are on the crystal's structure and ground state.", "The crystal's relaxation moved far from the starting structure."]}, "run_times": {"this_property": ["r²SCAN single point with band energies (8 atoms, 240 k-points, bands at 90 k-points): 24 s on 4 vCPUs (AMD EPYC).", "r²SCAN single point with band energies, 4 runs (8 atoms, 240 k-points): from 17 s (bands at 200 k-points) to 24 s (bands at 320 k-points) on 16 vCPUs (AMD EPYC), summing to 83 s.", "BoltzTraP2, band interpolation and Boltzmann transport, 3 runs (8 atoms, 5 bands): from 3 s (90 irreducible k-points) to 4 s (505 irreducible k-points) on 4 vCPUs (AMD EPYC), summing to 10 s.", "Together these used 24 vCPU-minutes."]}}